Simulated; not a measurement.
{"formula": "HgI2Cl", "space_group": "P1", "property": "electric field gradients and quadrupole couplings", "method": {"name": "r²SCAN+rVV10", "program": "dft", "known_error": "These runs use's own PAW data, which differ from the ground state's."}, "notes": ["The gradients are for atoms at rest. Vzz is the tensor's principal value of largest size. A coupling is the size of eQVzz/h, for the isotope's tabulated quadrupole moment Q (Stone, IAEA, INDC(NDS)-0833, 2021). A site's number counts its element's sites in the structure's order.", "Spin–orbit coupling is left out, which can move the gradients at and beside Hg and I. In our tests it moved some heavy elements' by next to nothing, and Bi's in Bi₂Se₃ by over half.", "The remaining notes are on the crystal's structure and ground state.", "In a crystal of molecules, the gap in r²SCAN+rVV10 was typically 35 to 45% narrower than by G₀W₀ in our tests.", "With spin–orbit coupling a gap in r²SCAN+rVV10 is usually too narrow, so it needn't be nearer the real one than the gap without."], "caution": "The crystal's structure or ground state is in some doubt; see the notes after the results.", "structure": {"cell": {"a": 6.689, "b": 7.093, "c": 7.274, "alpha": 64.09, "beta": 73.97, "gamma": 69.17}, "sites": [["Hg", "1a", 0, 0, 0], ["Hg", "1a", 0.3905, 0.4131, 0.8241], ["I", "1a", 0.3678, 0.8289, 0.613], ["I", "1a", 0.5077, 0.3645, 0.3336], ["I", "1a", 0.9307, 0.4178, 0.7835], ["I", "1a", 0.9012, 0.0854, 0.4526], ["Cl", "1a", 0.0386, 0.6274, 0.1833], ["Cl", "1a", 0.4895, 0.0326, 1.0077]], "relaxed_in": "r²SCAN+rVV10", "starting_structure": "a calculated one from the Alexandria database"}, "values": {"sites": {"Hg1": {"Vzz_1e21_V_per_m2": -55.1, "asymmetry": 0.11, "Vzz_axis": "along its bonds to Cl and I", "isotope": "201Hg", "quadrupole_coupling_size_MHz": 515, "highest_NQR_line_MHz": 258}, "Hg2": {"Vzz_1e21_V_per_m2": -50.5, "asymmetry": 0.31, "Vzz_axis": "along its bonds to Cl and I", "isotope": "201Hg", "quadrupole_coupling_size_MHz": 473, "highest_NQR_line_MHz": 240}, "I1": {"Vzz_1e21_V_per_m2": 67.4, "asymmetry": 0.5, "isotope": "127I", "quadrupole_coupling_size_MHz": 1122, "highest_NQR_line_MHz": 322}, "I2": {"Vzz_1e21_V_per_m2": 118, "asymmetry": 0.09, "isotope": "127I", "quadrupole_coupling_size_MHz": 1956, "highest_NQR_line_MHz": 586}, "I3": {"Vzz_1e21_V_per_m2": 74.0, "asymmetry": 0.49, "isotope": "127I", "quadrupole_coupling_size_MHz": 1232, "highest_NQR_line_MHz": 354}, "I4": {"Vzz_1e21_V_per_m2": 132, "asymmetry": 0.09, "isotope": "127I", "quadrupole_coupling_size_MHz": 2193, "highest_NQR_line_MHz": 657}, "Cl1": {"Vzz_1e21_V_per_m2": 21.8, "asymmetry": 0.17, "isotope": "35Cl", "quadrupole_coupling_size_MHz": 43.1, "highest_NQR_line_MHz": 21.6}, "Cl2": {"Vzz_1e21_V_per_m2": 21.3, "asymmetry": 0.23, "isotope": "35Cl", "quadrupole_coupling_size_MHz": 42.0, "highest_NQR_line_MHz": 21.2}}}, "ground_state": {"method": "r²SCAN+rVV10", "program": "dft", "energy_above_hull_meV_per_atom": 28, "magnetic_order": "none"}, "notes_on_the_results": {"notes": ["We haven't compared a gradient at Hg1 and Hg2 with measurement, so the known error doesn't cover it.", "The remaining notes are on the crystal's structure and ground state.", "The crystal's relaxation moved far from the starting structure."]}, "run_times": {"this_property": ["r²SCAN+rVV10 single point with electric field gradients (8 atoms, 150 k-points): 35 s on 4 vCPUs (Intel Xeon)."]}}